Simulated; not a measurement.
{"formula": "La3Os", "space_group": "Pnma", "property": "relaxed structure and formation energy", "method": {"name": "r²SCAN", "program": "our DFT code", "known_error": "On alloys and other crystals with few anions or none in our tests, it missed measured formation enthalpies by 0.05 eV per atom and volumes by 1.5% on average. Its competing phases and elements may have used one too. Put on one zero, their energies agreed within 0.13 meV per atom in nine of ten, but about one magnetic run in fifty ended in another state."}, "notes": ["The values with spin–orbit coupling rest on a further run, with no atom moved. All the others leave it out. In our tests on six compounds, our DFT code and VASP differed by 0.01 eV per atom on average in the coupling's effect on the formation energy.", "The hull is built from a list of measured and predicted phases of these elements, in the same method. Most of those were relaxed by a learned potential and then loosely by DFT, which in a few left the potential's cell as it was.", "In our tests the cohesive energies of 22 transition metals missed by 0.4 eV per atom on average, and a compound carries its elements' errors in proportion.", "The states at the Fermi level are averaged over about 0.1 eV.", "A label such as La1 counts that element's sites, in the structure's order.", "The formation energy is relative to double hcp La and hcp Os.", "Our list of phases has no other structure of this formula, so none was compared."], "values": {"formation_energy_eV_per_atom": -0.165, "energy_above_hull_meV_per_atom": 22, "cohesive_energy_eV_per_atom": 5.14, "band_gap_eV": 0.0, "states_at_fermi_level_per_eV_per_atom": 1.11, "unenhanced_sommerfeld_coefficient_mJ_per_K2_per_mol_of_atoms": 2.62, "density_g_per_cm3": 8.03, "volume_Å3_per_atom": 31.37, "magnetic_order": "none", "formation_energy_with_spin_orbit_eV_per_atom": -0.152, "band_gap_with_spin_orbit_eV": 0.0, "states_at_fermi_level_with_spin_orbit_per_eV_per_atom": 1.04, "dimensions_of_bonding": 3, "is_polar": false, "nearest_neighbours_Å": {"La–Os": 2.7}, "neighbours": {"La1": "2 Os at 2.70 and 3.09 Å (143° apart) and 12 La at 3.72 to 4.13 Å", "La2": "3 Os (1 at 2.84, 1 at 3.11 and 1 at 3.54 Å, the nearest two 101° apart) and 9 La at 3.63 to 3.89 Å", "Os": "8 La (6 at 2.70 to 3.11 and 2 at 3.54 Å)"}, "lowest_mixture_of_other_formulas": [{"formula": "La4Os", "space_group": "I4_1/amd", "share_of_atoms": 0.5, "formation_energy_eV_per_atom": -0.176, "structure_is_from": "Alexandria"}, {"formula": "La7Os3", "space_group": "Pnma", "share_of_atoms": 0.5, "formation_energy_eV_per_atom": -0.198, "structure_is_by_analogy": true}], "energy_above_that_mixture_meV_per_atom": 22}, "structure": {"cell": {"a": 7.384, "b": 9.979, "c": 6.811}, "sites": [["La", "4c", 0.0674, 0.25, 0.1385], ["La", "8d", 0.1628, 0.0683, 0.6728], ["Os", "4c", 0.389, 0.25, 0.9511]], "relaxed_in": "r²SCAN", "before_relaxation": {"source": "a calculated one from the Materials Project", "space_group": "Pnma", "cell": {"a": 7.491, "b": 10.117, "c": 6.618}, "sites": [["La", "4c", 0.0445, 0.25, 0.1516], ["La", "8d", 0.1703, 0.0702, 0.6739], ["Os", "4c", 0.381, 0.25, 0.9471]]}}, "notes_on_the_results": {"notes": ["DFT reaches this structure both by itself and after a learned potential has taken the relaxation's first steps. No distortion of lower symmetry was looked for, except any that an order of spins or orbitals brings, so the crystal may be unstable against one.", "The relaxed crystal is itself among the listed phases, one from the Materials Project, and the Materials Project or the COD lists a sample in its space group.", "No lower state came from starting with parallel or opposed spins. The first, coarse run had moments, which died in the relaxation."]}, "run_times": {"relaxation_and_ground_state": ["Our DFT code, r²SCAN single point, 3 runs (16 atoms): from 23 s (72 k-points, light settings) to 1.8 min (24 k-points, spin-polarised) on 4 vCPUs (AMD EPYC), summing to 3.5 min.", "Our DFT code, r²SCAN single point, 18 runs (16 atoms): from 17 s to 72 s (both of those: 72 k-points, spin-polarised, light settings) on 16 vCPUs (AMD EPYC), summing to 12 min.", "Our DFT code, r²SCAN relaxation, 3 runs (16 atoms): from 19 s (36 k-points, 5 steps) to 2.0 min (90 k-points, spin-polarised, 7 steps) on 16 vCPUs (AMD EPYC), summing to 2.9 min.", "Our DFT code, r²SCAN single point with band energies (16 atoms, 96 k-points, bands at 114 k-points): 59 s on 16 vCPUs (AMD EPYC).", "Our DFT code, r²SCAN single point with density of states (16 atoms, 54 k-points, 432-point k-mesh for the density of states): 27 s on 16 vCPUs (AMD EPYC).", "Our DFT code, r²SCAN+SOC single point with density of states (16 atoms, 54 k-points, 432-point k-mesh for the density of states): 2.9 min on 16 vCPUs (AMD EPYC).", "Together these used 5.3 vCPU-hours."]}}